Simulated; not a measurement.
{"formula": "HgSe", "space_group": "F-43m", "property": "phonon-limited electrical resistivity", "method": {"name": "An attempt at harmonic phonons and their coupling to the electrons by linear response in PBEsol, with spin–orbit coupling, and then at the Boltzmann equation, whose result our own script scales to the converged plasma energy", "program": "dft"}, "notes": ["The second relaxation and the linear response have no dispersion forces.", "The second relaxation has no spin–orbit coupling.", "It's in PBEsol since the DFT code's linear response in r²SCAN doesn't take spin–orbit coupling.", "The remaining notes are on the crystal's structure and ground state.", "A real form can lie above another if it is made at high pressure or temperature. DFT can also misrank two forms, as r²SCAN puts rutile above anatase, and hcp Co above bcc."], "caution": "Some of these results are doubtful; see the notes after them.", "structure": {"cell": {"a": 6.145}, "sites": [["Hg", "4a", 0, 0, 0], ["Se", "4c", 0.25, 0.25, 0.25]], "relaxed_in": "r²SCAN+rVV10", "starting_structure": "a measured one from the Crystallography Open Database"}, "values": {"resistivity_300K_microohm_cm": null}, "ground_state": {"method": "r²SCAN+rVV10", "program": "dft", "energy_above_hull_meV_per_atom": 24, "magnetic_order": "none"}, "notes_on_the_results": {"notes": ["No value is given. It is a semimetal or a poor metal, with a plasma energy of 0.1 eV in PBEsol, whose few carriers depend too much on the functional and the mesh. There were 2 runs, in which the phonons' mesh, the k-points and the Fermi surface's mesh stood for supercells of the following widths. At 13, 39 and 95 Å, the run couldn't be completed. At 17, 35 and 113 Å, the plasma energy was too low, and λ was 0.004.", "Its Fermi surface has features that are too fine for the mesh. The run's numbers follow all the same. They may be far off.", "The DFT code relaxed the crystal again in PBEsol, where its volume is 0.6% smaller. Linear response gave its harmonic phonons and their coupling to the electrons, with spin–orbit coupling, on a mesh that stands for a supercell 17 Å wide. The electrons' smearing of 0.4 eV, with which the phonons were calculated, can hide a weak charge-density wave. For the sums over the Fermi surface, the phonons and their coupling were interpolated onto a much denser mesh.", "By the Boltzmann equation, phonons give a perfect crystal 64.5 μΩ cm at 300 K.", "Carriers, in PBEsol: a plasma energy of 0.12 eV, 0.01 states per eV per atom at the Fermi level, and a root mean square speed of 0.14 × 10⁶ m/s.", "Scattering: λ = 0.00, and λ_tr = 0.01 with each collision counted by how much it turns the current. Half of λ_tr comes from phonons under 1.4 meV. Phonons this soft may be real, or too soft. In our test, r²SCAN gave Cd such phonons, and two to three times its measured resistivity. The lifetime, by Drude's formula, is 5604 fs.", "In μΩ cm, the resistivity is 1207 λ_tr over the square of the plasma energy in eV, times 0.99 for how fully 300 K excites the phonons, and times 0.13 for the rest: the current favours the states that scatter least, and the bands change within kT of the Fermi level. With only the temperature and the phonons' excitation changed, as in Ziman's formula, it rises by 0.341% per K at 300 K, and falls to 15 μΩ cm at 77 K, where that formula errs high. Half of the resistivity at 77 K comes from phonons under 1.2 meV.", "The mean free path, weighted by the current, is 1034 nm. A square wire 8 nm wide along an edge of the cubic cell would have 4308 μΩ cm, if its walls scatter every electron diffusely. Wires in other directions may differ: in our two tests on cubic metals, they gave up to 7% more in NiAl, and about twice as much in ReO₃.", "By Drude's formula, the resistivity is scaled from the plasma energy on the Fermi surface's mesh to the converged one. The mean free path isn't scaled, and its change with the mesh isn't given. With an eighth of the points on the mesh for the Fermi surface, the resistivity comes out 306% higher, and the wire's differs by 5%. That is usually mostly the coarser mesh's own error, and no error bar. The density of states on the mesh for the Fermi surface is 138% above the converged one, so λ is probably about as much too high. The figure that is given for the states at the Fermi level is the converged one, and not the mesh's. These numbers are from the run at 17, 35 and 113 Å. Correcting the interpolated phonons on a finer mesh of k-points moves λ by 44%, so it is rougher than usual.", "The remaining notes are on the crystal's structure and ground state.", "The crystal lies 24 meV per atom above another structure of this formula, one from the Materials Project in space group P3_221.", "The ground state's bands, in r²SCAN+rVV10, touch or overlap only slightly, and that functional can close a real gap."], "on_the_method": {"known_error": "In our tests on 16 heavy metals it gave 0.6 to 1.3 times the measured resistivities, and typically 0.85 times. Those runs had passed the checks that this one failed."}}, "run_times": {"this_property": ["PBEsol single point (2 atoms, 6×6×6 k-mesh): 4 s on 4 vCPUs (AMD EPYC).", "PBEsol relaxation, 2 runs (2 atoms): 7 s (12×12×12 k-mesh, 4 steps) and 7 s (15×15×15 k-mesh, 3 steps) on 4 vCPUs (AMD EPYC).", "PBEsol+SOC DFPT electron–phonon coupling with its ground state, Boltzmann resistivity and Eliashberg equations, stopped by an error (2 atoms, 9×9×9 k-mesh, 3×3×3 q-mesh): 5.6 min on 16 vCPUs (AMD EPYC).", "PBEsol+SOC DFPT electron–phonon coupling with its ground state, Boltzmann resistivity and Eliashberg equations (2 atoms, 8×8×8 k-mesh, 4×4×4 q-mesh, 26×26×26 fine k- and q-mesh): 10 min on 60 vCPUs (Intel Xeon).", "Together these used 11 vCPU-hours."]}}